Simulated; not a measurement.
{"formula": "VCo3In2", "space_group": "P4/mmm", "property": "magnetic ground state among collinear orders", "method": {"name": "r²SCAN", "program": "dft", "known_error": "On metals of V to Ni other than oxides and halides in our tests, it told rightly whether a magnet has a net moment or is an antiferromagnet in 82 of 96, made strong magnets' net moments 14% too large on average, and gave moments to 13 of 22 that have no magnetic order. Its competing phases and elements may have used any of our builds. Put on one zero, their energies agreed within 0.13 meV per atom in nine of ten, but about one magnetic run in fifty ended in another state."}, "notes": ["The moments are spins alone, and a site's is that within a sphere whose radius is about 0.4 of its atom's shortest bond.", "A label such as Co1 counts that element's sites, in the structure's order.", "The polarisation is averaged over about 0.1 eV.", "Moments that are too large can reverse the polarisation's sign, as they do in iron.", "r²SCAN puts the magnetic metals Cr, Fe and Co too low in energy beside many of their compounds, so one that has been made can seem unstable, most of all where that element is among its competing phases.", "In our tests r²SCAN made most magnetic metals' net moments too large, a few by over half. A weak moment can be several times too large, and even a large one may not be real."], "caution": "Some of these results are doubtful; see the notes after them.", "values": {"magnetic_order": "ferrimagnetic", "kind_of_order_is_decided_in_this_method": false, "net_moment_μB_per_formula_unit": 0.21, "magnetisation_T": 0.028, "site_moments_μB": {"V": 0.22, "Co1": [1.02, -1.02], "Co2": [1.34, -1.34]}, "spin_polarisation_at_fermi_level_percent": 12, "list_of_orders": [{"order": "the ground state's order (spins opposed in all of the Co2–Co2 pairs at 2.57 Å, none of the Co1–Co1 pairs at 3.01 Å and none of the Co1–Co2 pairs at 3.34 Å)", "energy_meV_per_magnetic_atom": -24}, {"order": "spins opposed in all of the Co2–Co2 pairs at 2.57 Å, half of the Co1–Co1 pairs at 3.01 Å and none of the Co1–Co2 pairs at 3.34 Å", "energy_meV_per_magnetic_atom": -24}, {"order": "spins opposed in none of the Co2–Co2 pairs at 2.57 Å, half of the Co1–Co1 pairs at 3.01 Å and none of the Co1–Co2 pairs at 3.34 Å", "energy_meV_per_magnetic_atom": -15.7}, {"order": "parallel spins", "energy_meV_per_magnetic_atom": 0}]}, "structure": {"cell": {"a": 3.022, "c": 9.237}, "sites": [["V", "1a", 0, 0, 0], ["Co", "1d", 0.5, 0.5, 0.5], ["Co", "2h", 0.5, 0.5, 0.1386], ["In", "2g", 0, 0, 0.3248]], "relaxed_in": "r²SCAN", "starting_structure": "a guess, made by putting other elements into a known structure and scaling its cell"}, "ground_state": {"method": "r²SCAN", "program": "dft", "energy_above_hull_meV_per_atom": 102}, "notes_on_the_results": {"notes": ["Another order lies about as low in the rougher runs, and the net moment is small, so the kind of order isn't decided.", "By their coarse meshes of k-points, the list's energies can be several meV off.", "The crystal's relaxation moved far from the starting structure.", "Spins are opposed in all of the Co2–Co2 pairs at 2.56 Å and in none of the Co1–Co1 pairs at 3.02 Å.", "This is the lowest state found from 18 collinear starts. The list's distances and energies, per Co, are from rougher runs with fewer k-points, on the structure relaxed from parallel spins. With the two compared states relaxed and with the full k-points, this state lies 27 meV per Co below parallel spins. The list leaves out further states, from −8.9 up."]}}